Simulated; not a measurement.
{"formula": "Cs3Dy2US6", "space_group": "C2/m", "property": "relaxed structure and formation energy", "method": {"name": "r²SCAN+rVV10", "program": "our DFT code", "known_error": "On compounds of Pa to Cm in our tests, with or without rVV10, it missed over 50 measured formation enthalpies by 0.07 to 0.08 eV per atom and 147 volumes by 2.2% on average. Its competing phases and elements may have used any of our builds. Put on one zero, their energies agreed within 0.13 meV per atom in nine of ten, but about one magnetic run in fifty ended in another state."}, "notes": ["A learned potential took the relaxation's first steps, and DFT finished it. No distortion of lower symmetry was looked for, except any that an order of spins or orbitals brings, so the crystal may be unstable against one.", "The hull is built from a list of measured and predicted phases of these elements, in the same method. Most of those were relaxed by a learned potential and then loosely by DFT, which in a few left the potential's cell as it was.", "A label such as Cs1 counts that element's sites, in the structure's order.", "The formation energy is relative to bcc Cs, hcp Dy (taken without spin, though weak 5d moments would lower that metal by about 20 meV per atom in r²SCAN with 4f frozen), α-U and orthorhombic S₈.", "Our list of phases has no other structure of this formula, so none was compared.", "Dy is calculated as trivalent, with its 4f electrons held in the core, so their moment and levels are left out. Its PAW file is pslibrary's, regenerated with an added f projector that was set by agreement with VASP.", "Holding 4f in the core leaves false steps in formation energy from one lanthanide to the next. The energy above the hull mostly cancels these steps. A frozen 4f shell overstates the lanthanides' contraction.", "A partly filled 5f shell has several states in r²SCAN, and a calculation can end in one that is up to 0.1 eV per atom above the lowest, with another gap and another ranking of the magnetic orders.", "The moments on uranium are the spins alone, without the orbital moment, which opposes the spin and is usually as large or larger. The real moments on uranium, and their order, may be quite different, or they may vanish.", "Uranium has no stable isotope, so this crystal is radioactive.", "In our tests on compounds of Th, Pa and U, spin–orbit coupling's change in the formation energy was up to 0.08 eV per atom more positive in VASP than in our DFT code.", "Its values with spin–orbit coupling are our DFT code's without it, plus the changes that VASP finds in r²SCAN, since our DFT code can't add it with our PAW files that hold 4f electrons in the core.", "r²SCAN+rVV10 can give a metal moments that are too large, or that the real one lacks, and can choose the wrong order."], "caution": "Some of these results are doubtful; see the notes after them.", "values": {"formation_energy_eV_per_atom": -2.033, "energy_above_hull_meV_per_atom": 7, "band_gap_eV": 0.0, "states_at_fermi_level_per_eV_per_atom": 0.14, "unenhanced_sommerfeld_coefficient_mJ_per_K2_per_mol_of_atoms": 0.33, "density_g_per_cm3": 5.47, "volume_Å3_per_atom": 29.19, "magnetic_order_without_4f_moments": "ferromagnetic", "kind_of_order_is_decided_in_this_method": false, "net_moment_without_4f_moments_μB_per_formula_unit": 3.0, "formation_energy_with_spin_orbit_eV_per_atom": -2.012, "band_gap_with_spin_orbit_eV": 0.0, "states_at_fermi_level_with_spin_orbit_per_eV_per_atom": 0.13, "dimensions_of_bonding": 3, "is_polar": false, "nearest_neighbours_Å": {"Dy–S": 2.77, "U–S": 2.83, "Cs–S": 3.44}, "neighbours": {"Cs1": "6 S (2 at 3.44 and 4 at 3.48 Å)", "Cs2": "6 S (2 at 3.44 and 4 at 3.48 Å)", "Dy": "6 S at 2.77 Å [DyS₆ octahedron, angles 84 to 94°]", "U": "6 S at 2.83 Å [US₆ octahedron, angles 85 to 95°]", "S1": "2 Dy at 2.77 Å, 1 U at 2.83 Å and 3 Cs (1 at 3.44 and 2 at 3.48 Å)", "S2": "2 Dy at 2.77 Å, 1 U at 2.83 Å and 3 Cs (1 at 3.44 and 2 at 3.48 Å)"}, "lowest_mixture_of_other_formulas": [{"formula": "CsDyS2", "space_group": "P6_3/mmc", "share_of_atoms": 0.667, "formation_energy_eV_per_atom": -2.181, "structure_is_from": "the Materials Project"}, {"formula": "CsUS2", "space_group": "P6_3/mmc", "share_of_atoms": 0.333, "formation_energy_eV_per_atom": -1.758, "structure_is_from": "Alexandria"}], "energy_above_that_mixture_meV_per_atom": 7}, "structure": {"cell": {"a": 7.098, "b": 12.294, "c": 8.369, "beta": 106.42}, "sites": [["Cs", "2a", 0, 0, 0], ["Cs", "4g", 0, 0.3338, 0], ["Dy", "4h", 0, 0.1667, 0.5], ["U", "2d", 0, 0.5, 0.5], ["S", "4i", 0.221, 0, 0.6839], ["S", "8j", 0.2315, 0.3299, 0.6842]], "relaxed_in": "r²SCAN+rVV10", "before_relaxation": {"source": "a calculated one from the Alexandria database", "space_group": "C2/m", "cell": {"a": 7.138, "b": 12.369, "c": 8.414, "beta": 106.43}, "sites": [["Cs", "2a", 0, 0, 0], ["Cs", "4g", 0, 0.3323, 0], ["Dy", "4h", 0, 0.1665, 0.5], ["U", "2d", 0, 0.5, 0.5], ["S", "4i", 0.2263, 0, 0.6819], ["S", "8j", 0.2277, 0.3327, 0.6816]]}}, "notes_on_the_results": {"notes": ["The values with spin–orbit coupling rest on a further run, with no atom moved and the spins started along c. All the others leave it out. With Pa to Cm we haven't tested the coupling's effect on the formation energy against measurement, and it can differ much between functionals and between programs. The coupling's change in the states at the Fermi level is from a coarse mesh of k-points, which in our tests left it up to 0.06 per eV per atom off.", "The states at the Fermi level are averaged over about 0.1 eV. Its bands overlap so little that this average may be what gives it most of them, so they and the Sommerfeld coefficient are only rough.", "Through its 6 S, Dy shares edges with 3 Dy and 3 U. Through its 6 S, U shares edges with 6 Dy. That count leaves out Cs.", "The magnetic order is undecided, since the lowest states are too close to rank with confidence.", "It has no gap, as the valence and conduction bands overlap, by at least 0.04 eV. r²SCAN puts the filled 5f levels of uranium too high and the empty ones too low, which can close a gap, and then makes its magnetic order unreliable.", "In VASP's r²SCAN it has no gap with spin–orbit coupling, as the valence and conduction bands, of both spins together, touch. Without it there is none, as they overlap by at least 0.04 eV.", "Its bands, in r²SCAN+rVV10, touch or overlap only slightly, and that functional can close a real gap."]}, "run_times": {"relaxation_and_ground_state": ["The learned potential PET-OMat, first guess at the structure, which DFT may not use (12 atoms): 9 s on 4 vCPUs (AMD EPYC).", "Our DFT code, r²SCAN+rVV10 single point (12 atoms, 30 k-points, spin-polarised): 3.8 min on 4 vCPUs (AMD EPYC).", "Our DFT code, r²SCAN+rVV10 single point, 8 runs (spin-polarised): from 52 s (12 atoms, 100 k-points, light settings) to 2.1 min (24 atoms, 50 k-points, light settings) on 16 vCPUs, summing to 12 min.", "Our DFT code, r²SCAN+rVV10 relaxation (12 atoms, 108 k-points, spin-polarised, 6 steps): 6.9 min on 16 vCPUs (Intel Xeon).", "Our DFT code, r²SCAN+rVV10 single point, 4 runs: from 8 s (12 atoms, 100 k-points, light settings) to 76 s (24 atoms, 64 k-points, spin-polarised, light settings) on 16 vCPUs, summing to 3.1 min.", "Our DFT code, r²SCAN+rVV10 single point with band energies, 4 runs (12 atoms, 240 k-points, spin-polarised): from 82 s (bands at 22 k-points) to 2.5 min (bands at 15 k-points) on 16 vCPUs (Intel Xeon), summing to 7.9 min."]}}